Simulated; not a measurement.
{"formula": "LaSi10", "space_group": "P6_3/mmc", "property": "phonon-limited electrical resistivity", "method": {"name": "An attempt at harmonic phonons and their coupling to the electrons by linear response in r²SCAN, without spin–orbit coupling", "program": "dft", "known_error": "In our tests, several metals that have been made had an imaginary phonon in PBEsol, and of the 48 that didn't, three had one in r²SCAN."}, "values": {"resistivity_300K_microohm_cm": null}, "structure": {"cell": {"a": 9.606, "c": 4.737}, "sites": [["La", "2c", "1/3", "2/3", 0.25], ["Si", "2b", 0, 0, 0.25], ["Si", "6h", 0.1427, 0.2854, 0.25], ["Si", "6h", 0.5234, 0.0468, 0.25], ["Si", "6h", 0.8159, 0.6318, 0.25]], "relaxed_in": "r²SCAN", "starting_structure": "a calculated one from the Open Quantum Materials Database"}, "ground_state": {"method": "r²SCAN", "program": "dft", "energy_above_hull_meV_per_atom": 281, "magnetic_order": "none"}, "notes_on_the_results": {"notes": ["No value is given. In r²SCAN it has an imaginary harmonic phonon, of 15.0i meV at Γ. The crystal may distort, or be held by its atoms' own motion, or the functional may be wrong. In that phonon, Si has 100% of the atoms' mean square displacement. That displacement is 100% in the plane of a and b. Of the mean square motion between Si and its nearest neighbours (Si), 2% is along the bonds and the rest across them."]}, "run_times": {"this_property": ["r²SCAN single point (22 atoms, 45 k-points): 8 s on 4 vCPUs (Intel Xeon).", "r²SCAN single point (22 atoms, 275 k-points): 6 s on 16 vCPUs (AMD EPYC).", "r²SCAN relaxation (22 atoms, 128 k-points, 3 steps): 7 s on 16 vCPUs (AMD EPYC).", "r²SCAN DFPT electron–phonon coupling with its ground state, Boltzmann resistivity and Eliashberg equations, stopped early after an imaginary phonon (22 atoms, 96 k-points, 12-point q-mesh): 6.3 min on 60 vCPUs (Intel Xeon).", "Together these used 6.4 vCPU-hours."]}}